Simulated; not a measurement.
{"formula": "Nb7Rh", "space_group": "R-3m", "property": "electric field gradients and quadrupole couplings", "method": {"name": "r²SCAN", "program": "dft", "known_error": "In our tests on 74 crystals, 83 quadrupole couplings of various elements lay typically 10% from the measured ones, and within 25% four times in five, though small ones can be far off."}, "notes": ["The gradients are for atoms at rest. Vzz is the tensor's principal value of largest size. A coupling is the size of eQVzz/h, for the isotope's tabulated quadrupole moment Q (Stone, IAEA, INDC(NDS)-0833, 2021). A site's number counts its element's sites in the structure's order."], "caution": "Some of these results are doubtful; see the notes after them.", "structure": {"cell": {"a": 9.272, "c": 11.206}, "sites": [["Nb", "6c", 0, 0, 0.1263], ["Nb", "18h", 0.1637, 0.8363, 0.458], ["Nb", "18h", 0.1664, 0.8336, 0.958], ["Rh", "6c", 0, 0, 0.3676]], "relaxed_in": "r²SCAN", "starting_structure": "a calculated one from the Alexandria database"}, "values": {"sites": {"Nb1": {"Vzz_1e21_V_per_m2": -1.81, "asymmetry": 0.0, "Vzz_axis": "along c (along its bonds to Nb and Rh)", "isotope": "93Nb", "quadrupole_coupling_size_MHz": 14.0, "highest_NQR_line_MHz": 2.33}, "Nb2": {"Vzz_1e21_V_per_m2": 7.38, "asymmetry": 0.11, "Vzz_axis": "at 47° to its shortest bond (to Nb)", "isotope": "93Nb", "quadrupole_coupling_size_MHz": 57.1, "highest_NQR_line_MHz": 9.51}, "Nb3": {"Vzz_1e21_V_per_m2": -1.88, "asymmetry": 0.74, "Vzz_axis": "along its bonds to Nb and Rh", "isotope": "93Nb", "quadrupole_coupling_size_MHz": 14.5, "highest_NQR_line_MHz": 2.31}, "Rh": {"Vzz_1e21_V_per_m2": 1.34, "asymmetry": 0.0}}}, "ground_state": {"method": "r²SCAN", "program": "dft", "energy_above_hull_meV_per_atom": 14, "magnetic_order": "none"}, "notes_on_the_results": {"notes": ["At Nb1, a coarser mesh of k-points changes the gradient by 5%.", "At Nb3, a coarser mesh of k-points changes the gradient by 6%.", "By Löwdin's projections, Nb1's d orbitals hold 4.29 electrons, and dxy + dx²−y² − (dxz + dyz)/2 − dz² is +0.12, with z along the axis of Vzz; Nb2's d orbitals hold 4.36 electrons, and dxy + dx²−y² − (dxz + dyz)/2 − dz² is +0.01, with z along the axis of Vzz; Nb3's d orbitals hold 4.32 electrons, and dxy + dx²−y² − (dxz + dyz)/2 − dz² is +0.11, with z along the axis of Vzz. These counts move charge from anions to cations, so they compare only between sites with like neighbours, and to about 0.03 electron. A positive imbalance makes Vzz more positive, but uneven p orbitals, which aren't counted, often outweigh it.", "At Rh, a coarser mesh of k-points may change the gradient by up to a quarter, or by 0.04 × 10²¹ V/m² where it is small."]}, "run_times": {"this_property": ["r²SCAN single point with electric field gradients, 2 runs (16 atoms): 10 s (500 k-points) and 15 s (686 k-points) on 16 vCPUs (AMD EPYC).", "r²SCAN single point (16 atoms, 500 k-points): 14 s on 16 vCPUs (AMD EPYC).", "Together these used 10 vCPU-minutes."]}}